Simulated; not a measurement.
{"formula": "CuGaS2", "space_group": "Pmn2_1", "property": "lattice thermal conductivity", "of": {"temperature_K": 300}, "method": {"name": "the phonons' Boltzmann equation with three-phonon, four-phonon and isotope scattering but none by electrons, and wave-like tunnelling between branches, on forces from r²SCAN", "program": "The DFT code, phono3py 4.13 and FourPhonon 1.3, with our own scripts for the force constants", "known_error": "In our test of r²SCAN near 300 K on 44 crystals that are bonded in three dimensions, it lay typically 13% above single crystals' measured values and 50% above polycrystals', and one in ten was off by a factor of 2. None of those was a metal or a magnet, or held hydrogen."}, "notes": ["The crystal is taken as perfectly ordered, and any mixing of its elements on one kind of site, as in a solid solution, would usually lower the conductivity, and greatly if their masses differ widely.", "The conductivity is a mean over directions, for the perfect lattice as it is at 0 K, whether or not that survives to this temperature.", "The force constants were fitted to the forces in 178 randomly displaced supercells, without the long-range forces of Born charges, which need a gap.", "In r²SCAN the crystal has no gap, or one of under 0.1 eV. Heat that electrons carry, which is most of a good metal's, is left out, and so is their scattering of phonons. In our test, InAs, InSb and black phosphorus, whose calculated gaps are under 0.1 eV, came within 13% of their measured conductivities. Cu, TiC and θ-TaN came within 15% of the lattice's part in published calculations that have that scattering, but W was 4 times as high. Al was about 2 to 3.5 times as high as published even without it. TiN, HfN, TaC and NbC, which were checked for their high values, were 4 to 9 times as high as published lattice parts.", "The strongest bonds set the cubic forces' share, which says little of a loosely held atom.", "The carriers' medians are weighted by the heat that each mode carries, and that of the free path needn't be the product of the other two. These medians follow whichever modes still carry the heat, so more scattering can raise them.", "Branches are counted from the lowest at each wavevector.", "The phonons' mesh has 1,485 wavevectors, and a listed mode's share of the heat is that of all its equivalent wavevectors together. The modes nearest Γ also stand for the longer waves that the mesh misses, so their shares, and those of the lowest frequencies, depend on the mesh. The four-phonon rates are sampled at random, so the lifetime and share of a mode that is scattered mostly that way can be far off.", "Tunnelling between branches is in the conductivity, and is left out of the shares of the heat and of the medians.", "An element's sites are numbered in the order in which the structure lists them.", "The heat capacity and the diffusivity too are the vibrations' alone.", "The supercells' electrons are smeared by 0.2 eV, which weakens any anomaly that comes from the Fermi surface.", "Wavevectors q are in the reciprocal axes of the conventional cell.", "The remaining notes are on the crystal's structure and ground state.", "r²SCAN puts Cu's and Ag's filled d levels too high, so such a compound's gap is typically 0.6 to 1.1 eV too narrow, and can close."], "structure": {"cell": {"a": 3.779, "b": 7.498, "c": 5.306}, "sites": [["Cu", "2a", 0, 0.1221, 0], ["Ga", "2a", 0, 0.6395, 0.0328], ["S", "2a", 0, 0.3724, 0.2639], ["S", "2a", 0, 0.8817, 0.2641]], "relaxed_in": "r²SCAN", "starting_structure": "a calculated one from the Alexandria database"}, "values": {"conductivity_W_per_m_K": 5.4, "conductivity_by_axis_W_per_m_K": {"a": 5.9, "b": 5.5, "c": 5.0}, "isotopically_pure_conductivity_W_per_m_K": 5.5, "conductivity_in_100_nm_grains_W_per_m_K": 2.7, "conductivity_by_axis_within_one_100_nm_grain_W_per_m_K": {"a": 3.2, "b": 2.4, "c": 2.3}, "frequency_below_which_heat_is_carried_in_100_nm_grains_cm-1": {"50%": 51, "90%": 120}, "percent_of_heat_by_the_lowest_three_branches_in_100_nm_grains": 72, "lattice_thermal_diffusivity_mm2_per_s": 2.7, "isochoric_heat_capacity_MJ_per_m3_K": 1.99, "heat_carriers": {"median_free_path_nm": 120, "median_speed_km_per_s": 2.6, "median_lifetime_ps": 40, "percent_of_heat_capacity_that_carries_half_the_heat": 0.4}, "frequency_below_which_heat_is_carried_cm-1": {"50%": 36, "90%": 96}, "percent_of_heat_by_frequency_cm-1": {"0 to 20": 19, "20 to 40": 37, "40 to 60": 25, "60 to 80": 7, "80 to 100": 3, "100 to 120": 4, "over 120": 5}, "percent_of_heat_by_branch": {"1": 40, "2": 32, "3": 13, "4": 2, "5": 1, "6": 1, "7 to 24": 11}, "modes_that_carry_the_most_heat": [{"branch": 1, "at": "q = (1/15, 1/9, 1/11)", "equivalent_wavevectors": 8, "frequency_cm-1": 21, "speed_km_per_s": 2.5, "lifetime_ps": 130, "percent_of_heat": 3.2}, {"branch": 1, "at": "q = (0, 1/9, 0)", "equivalent_wavevectors": 2, "frequency_cm-1": 11, "speed_km_per_s": 2.2, "lifetime_ps": 570, "percent_of_heat": 3.0}, {"branch": 2, "at": "q = (0, 1/9, 0)", "equivalent_wavevectors": 2, "frequency_cm-1": 17, "speed_km_per_s": 3.3, "lifetime_ps": 240, "percent_of_heat": 2.9}, {"branch": 1, "at": "q = (0, 1/9, 1/11)", "equivalent_wavevectors": 4, "frequency_cm-1": 19, "speed_km_per_s": 2.5, "lifetime_ps": 210, "percent_of_heat": 2.8}, {"branch": 2, "at": "q = (1/15, 0, 0)", "equivalent_wavevectors": 2, "frequency_cm-1": 19, "speed_km_per_s": 3.3, "lifetime_ps": 180, "percent_of_heat": 2.7}, {"branch": 2, "at": "q = (0, 0, 1/11)", "equivalent_wavevectors": 2, "frequency_cm-1": 19, "speed_km_per_s": 3.2, "lifetime_ps": 170, "percent_of_heat": 2.4}, {"branch": 2, "at": "q = (0, 1/9, 1/11)", "equivalent_wavevectors": 4, "frequency_cm-1": 21, "speed_km_per_s": 2.8, "lifetime_ps": 130, "percent_of_heat": 2.3}, {"branch": 1, "at": "q = (1/15, 1/9, 0)", "equivalent_wavevectors": 4, "frequency_cm-1": 24, "speed_km_per_s": 3.2, "lifetime_ps": 92, "percent_of_heat": 2.1}], "heat_capacity_weighted_anharmonic_linewidth_percent_of_frequency": 3.6, "cubic_forces_at_classical_thermal_displacements_percent_of_harmonic": 21, "four_phonon_percent_of_heat_carrying_phonons_scattering": 16, "tunnelling_percent_of_conductivity": 3}, "measured": ["Measured on CuGaS2 (I-42d): thermal conductivity 9.3 W/(m K) (295 K)."], "ground_state": {"method": "r²SCAN", "program": "dft", "energy_above_hull_meV_per_atom": 82, "magnetic_order": "none"}, "notes_on_the_results": {"notes": ["The conductivity would be 20% higher without four-phonon scattering, and unchanged in the relaxation-time approximation.", "Our own correction for the longest sound waves, which phono3py's mesh samples poorly, gives 15% of the conductivity.", "The grains' walls are taken to scatter every phonon. The conductivity in grains includes 0.14 W/(m K) of tunnelling, which was calculated again with the walls' scattering added to the modes' widths. The values by axis within one grain include tunnelling.", "By the fitted force constants, the lowest optical mode at Γ is 68 cm⁻¹, moving the atoms mostly along a, with 76% of its kinetic energy on Cu and 22% on S (21% on S2); and the lowest mode of the waves that double the cell, at q = (0, 1/2, 0), is 45 cm⁻¹, moving the atoms mostly along a, with 56% of its kinetic energy on Ga, 29% on S (23% on S1) and 15% on Cu. A mode can be low because its atoms are heavy, so these shares needn't show which atom is held most loosely.", "A separate calculation of its harmonic spectrum, by frozen waves, found no imaginary mode at its own wavevectors.", "The remaining notes are on the crystal's structure and ground state.", "The crystal lies 82 meV per atom above another structure of this formula, a measured one (COD 9009886) in space group I-42d."]}, "run_times": {"this_property": ["Drawing of randomly displaced supercells: 2 s on 4 vCPUs (AMD EPYC).", "r²SCAN single point, 182 runs: from 7 s (24 atoms, 36 k-points) to 39 s (40 atoms, 4×4×4 k-mesh) on 16 vCPUs, summing to 51 min.", "phono3py and FourPhonon, phonon Boltzmann transport with three-phonon scattering and randomly sampled four-phonon processes, after a fit of force constants to given forces (8 atoms, 1,485 three-phonon q-points): 5.5 min on 16 vCPUs (AMD EPYC).", "Together these used 15 vCPU-hours."]}}